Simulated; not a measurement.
{"formula": "AgSnTe2", "space_group": "R-3m", "property": "plasma frequency and Fermi velocity", "method": {"name": "r²SCAN+rVV10", "program": "The DFT code and BoltzTraP2 26.3.1", "known_error": "In our tests on 28 metals, its plasma frequencies missed the measured ones by 13% in the median and were mostly too high, most of all in the magnets Fe and FeSn, at 1.7 and 2.6 times the measured."}, "notes": ["BoltzTraP2 interpolated the bands from 213 irreducible k-points. The sums over the Fermi surface are at 300 K, without spin–orbit coupling. The plasma frequency is Drude's, unscreened. All electrons are taken to have one mean free path λ, which isn't calculated. Correlations that make electrons heavier are left out."], "caution": "The crystal's structure or ground state is in some doubt; see the notes after the results.", "structure": {"cell": {"a": 4.263, "c": 20.75}, "sites": [["Ag", "3a", 0, 0, 0], ["Sn", "3b", 0, 0, 0.5], ["Te", "6c", 0, 0, 0.2539]], "relaxed_in": "r²SCAN+rVV10", "starting_structure": "a calculated one from the Open Quantum Materials Database"}, "values": {"plasma_frequency_eV": 4.73, "rms_fermi_velocity_1e5_m_per_s": 10.4, "resistivity_times_mean_free_path_1e-16_ohm_m2": 23.0, "lowest_plasma_frequency_eV": 4.57, "highest_plasma_frequency_eV": 4.81, "resistivity_times_mean_free_path_along_best_axis_1e-16_ohm_m2": 22.2, "resistivity_times_mean_free_path_along_worst_axis_1e-16_ohm_m2": 24.8}, "ground_state": {"method": "r²SCAN+rVV10", "program": "dft", "energy_above_hull_meV_per_atom": 0, "magnetic_order": "none"}, "notes_on_the_results": {"notes": ["The plasma frequency is 4.81 eV in the ab plane and 4.57 along c, with a root mean square of 4.73. On their own k-mesh, these sums have 0.22 states per eV and atom at the Fermi level.", "The resistivity times λ is 22.2 × 10⁻¹⁶ Ω m² in the ab plane and 24.8 along c, with a harmonic mean of 23.0.", "The remaining notes are on the crystal's structure and ground state.", "Learned potentials relaxed some other structures of this formula and put them higher, and DFT didn't calculate them, so one may still be lower."]}, "run_times": {"this_property": ["r²SCAN+rVV10 single point with band energies, 2 runs (4 atoms, 500 k-points): 15 s (bands at 98 k-points) and 22 s (bands at 213 k-points) on 4 vCPUs (AMD EPYC).", "r²SCAN+rVV10 single point with band energies (4 atoms, 500 k-points, bands at 320 k-points): 8 s on 16 vCPUs (AMD EPYC).", "BoltzTraP2, band interpolation and Boltzmann transport, 2 runs (4 atoms, 3 bands): 9 s (98 irreducible k-points) and 9 s (213 irreducible k-points) on 4 vCPUs (Intel Xeon).", "Together these used 5.8 vCPU-minutes."]}}